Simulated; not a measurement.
{"formula": "CsTlAgTe2", "space_group": "C2/m", "property": "plasma frequency and Fermi velocity", "method": {"name": "r²SCAN+rVV10", "program": "The DFT code and BoltzTraP2 26.3.1", "known_error": "In our tests on 28 metals, its plasma frequencies missed the measured ones by 13% in the median and were mostly too high, most of all in the magnets Fe and FeSn, at 1.7 and 2.6 times the measured."}, "notes": ["BoltzTraP2 interpolated the bands from 431 irreducible k-points. The sums over the Fermi surface are at 300 K, without spin–orbit coupling. The plasma frequency is Drude's, unscreened. All electrons are taken to have one mean free path λ, which isn't calculated. Correlations that make electrons heavier are left out."], "caution": "Some of these results are doubtful; see the notes after them.", "structure": {"cell": {"a": 14.432, "b": 5.392, "c": 10.362, "beta": 101.27}, "sites": [["Cs", "4i", 0.1722, 0, 0.1924], ["Tl", "4i", 0.4492, 0, 0.2932], ["Ag", "4i", 0.1516, 0, 0.5624], ["Te", "4i", 0.1098, 0, 0.8164], ["Te", "4i", 0.3548, 0, 0.549]], "relaxed_in": "r²SCAN+rVV10", "starting_structure": "a calculated one from the Alexandria database"}, "values": {"plasma_frequency_eV": 2.27, "rms_fermi_velocity_1e5_m_per_s": 7.31, "resistivity_times_mean_free_path_1e-16_ohm_m2": 70.3, "lowest_plasma_frequency_eV": 0.21, "highest_plasma_frequency_eV": 3.9, "resistivity_times_mean_free_path_along_best_axis_1e-16_ohm_m2": 23.9, "resistivity_times_mean_free_path_along_worst_axis_1e-16_ohm_m2": null}, "ground_state": {"method": "r²SCAN+rVV10", "program": "dft", "energy_above_hull_meV_per_atom": 99, "magnetic_order": "none"}, "notes_on_the_results": {"notes": ["The plasma frequency is 3.90 eV along b, 0.47 at 4° from the normal to the bc plane and 0.21 at 4° from c, with a root mean square of 2.27. On their own k-mesh, these sums have 0.15 states per eV and atom at the Fermi level.", "The resistivity times λ is 23.9 × 10⁻¹⁶ Ω m² along b, 1500 at 3° from the normal to the bc plane and 7300 at 3° from c, with a harmonic mean of 70.3. A product of over 999 isn't given as a value, since it is only rough, and the k-mesh's noise can make it far too low.", "Its free electrons move almost only along one direction. Such a metal often opens a gap by a Peierls distortion, which needs a larger cell or less symmetry than the relaxation allows."]}, "run_times": {"this_property": ["r²SCAN+rVV10 single point with band energies, 5 runs (10 atoms, 120 k-points): from 23 s (bands at 58 k-points) to 42 s (bands at 320 k-points) on 16 vCPUs (Intel Xeon), summing to 2.9 min.", "BoltzTraP2, band interpolation and Boltzmann transport, 3 runs (10 atoms, 2 bands): from 2 s (164 irreducible k-points) to 4 s (431 irreducible k-points) on 4 vCPUs (Intel Xeon), summing to 9 s.", "Together these used 46 vCPU-minutes."]}}